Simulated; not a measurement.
{"formula": "LaSn3", "space_group": "Pm-3m", "property": "surface energy and work function", "of": {"face": "(1 1 0)", "terminations": ["LaSn, with 2 Sn at 1.70 Å beneath it as cut", "2 Sn, with LaSn at 1.70 Å beneath it as cut"]}, "method": {"name": "r²SCAN on a slab", "program": "dft", "known_error": "In our r²SCAN tests, work functions were 0.2 eV too low on average and up to 0.7 (37 faces of 16 crystals), and five elements' mean surface energies within 21% of measurement; compounds' are untested."}, "notes": ["The surface stress is rough: in our test on one face of a metal, it went from 0.8 to 1.9 N/m with the mesh and the thickness.", "The cut breaks 18.4 La–Sn (3.39 Å) and 18.4 Sn–Sn (3.39 Å) bonds per nm², for the two new faces together.", "The slab's two sides differ, so its energy and stress are their means, and any pair of numbers is in the order of the terminations.", "The slab is bare and stoichiometric. A learned potential (PET-OMat) chose its cut and starting positions, from which r²SCAN relaxed it, with its middle held. A reconstruction may have been missed, and no other thickness was tried.", "The values leave out spin–orbit coupling.", "The remaining notes are on the crystal's structure and ground state.", "r²SCAN puts grey tin, the reference for Sn, about 0.1 eV per atom too far below white tin, the metal (against the real difference in Mehl et al., arXiv:2010.07168). So a metal's formation energy can be about 0.1 eV too high for each Sn atom, as our fit to measured intermetallics also finds, with a wide scatter. That changes its energy above the hull only where elemental Sn is a competing phase."], "values": {"mean_surface_energy_J_per_m2": 0.64, "work_function_eV": [3.35, 4.19], "mean_tensile_surface_stress_averaged_over_directions_N_per_m": 0.6, "outer_atoms_move_out_from_slab_middle_A": [{"La": -0.29, "Sn": 0.08}, {"Sn": -0.19}]}, "structure": {"cell": {"a": 4.801}, "sites": [["La", "1a", 0, 0, 0], ["Sn", "3c", 0, 0.5, 0.5]], "relaxed_in": "r²SCAN", "starting_structure": "a measured one from the Crystallography Open Database", "slab": {"atoms": 20, "thickness_A": 17.0, "surface_cell": {"a": 4.8, "b": 6.79, "gamma": 90.0}}}, "ground_state": {"method": "r²SCAN", "program": "dft", "energy_above_hull_meV_per_atom": 3, "magnetic_order": "none"}, "notes_on_the_results": {"notes": ["Another cut of this face gives 0.65 J/m²."]}, "run_times": {"this_property": ["The learned potential PET-OMat, first guess at the structure, which DFT may not use (4 atoms): 7 s on 4 vCPUs (AMD EPYC).", "The learned potential PET-OMat, screening and relaxations of candidate slabs, 3 runs (at most 112 atoms): from 15 s (1 face) to 42 s (9 faces) on 16 vCPUs (AMD EPYC), summing to 77 s.", "r²SCAN relaxation in a fixed cell, 5 runs (cell with vacuum): from 18 s (12 atoms, 64 k-points, 5 steps) to 91 s (40 atoms, 24 k-points, 5 steps) on 16 vCPUs (AMD EPYC), summing to 4.1 min.", "r²SCAN single point, 4 runs (cell with vacuum): from 18 s (24 atoms, 64 k-points) to 73 s (24 atoms, 72 k-points) on 16 vCPUs (AMD EPYC), summing to 3.2 min.", "r²SCAN single point, 6 runs: from 17 s (4 atoms, 1,536 k-points) to 74 s (8 atoms, 960 k-points) on 4 vCPUs (AMD EPYC), summing to 4.4 min.", "Together these used 2.6 vCPU-hours.", "These runs were for 5 cuts of its faces together."]}}